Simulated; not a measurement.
{"formula": "Na4(O2)3", "space_group": "Cc", "property": "band gap", "method": {"name": "HSE06, without phonons or spin–orbit coupling", "program": "dft", "known_error": "We have no test on such magnets, and in our tests on 44 magnetic insulators of 3d metals HSE06 missed the measured gap by 0.7 eV on average."}, "notes": ["The least direct gap is taken within one spin.", "HSE06's band edges were sought on its k-mesh, at points where the ground state's bands lie at or near their edges, and where its own levels pointed to a narrower gap. So a place that symmetry doesn't fix is usually taken from those bands, and is only rough.", "Coordinates of k are in the reciprocal axes of the conventional cell.", "The remaining notes are on the crystal's structure and ground state.", "The crystal's structure is within 0.1 Å of space group R3c.", "r²SCAN can give a metal moments that are too large, or that the real one lacks, and can choose the wrong order."], "caution": "The crystal's structure or ground state is in some doubt; see the notes after the results.", "structure": {"cell": {"a": 7.783, "b": 11.274, "c": 6.413, "beta": 123.13}, "sites": [["Na", "4a", 0, 0.0005, 0], ["Na", "4a", 0.037, 0.4456, 0.3623], ["Na", "4a", 0.1544, 0.2604, 0.7746], ["Na", "4a", 0.3161, 0.2063, 0.3817], ["O", "4a", 0.1671, 0.376, 0.0999], ["O", "4a", 0.2751, 0.0049, 0.4452], ["O", "4a", 0.3546, 0.104, 0.0572], ["O", "4a", 0.3581, 0.365, 0.6666], ["O", "4a", 0.3708, 0.3606, 0.1742], ["O", "4a", 0.483, 0.2707, 0.8084]], "relaxed_in": "r²SCAN", "starting_structure": "a calculated one, made by putting other elements into a structure from the Materials Project or the Crystallography Open Database and relaxing it with the learned potential PET-OMat"}, "values": {"band_gap_eV": 0.19, "gap_type": "indirect", "valence_top_at": "zone-boundary point k = (0, 1, 0)", "conduction_bottom_at": "near k = (0.41, 0, 0)", "least_direct_gap_eV": 0.28, "least_direct_gap_at": "zone-boundary point k = (0, 1, 0)", "sizes_of_the_largest_moments_within_atomic_spheres_μB": {"O": 0.29}}, "ground_state": {"method": "r²SCAN", "program": "dft", "energy_above_hull_meV_per_atom": 5, "band_gap_eV": 0.0, "magnetic_order": "ferromagnetic", "kind_of_order_is_decided_in_this_method": false}, "notes_on_the_results": {"notes": ["Both edges belong to the minority spin.", "The remaining notes are on the crystal's structure and ground state.", "The crystal's relaxation began in space group I-43d with 20 atoms in the primitive cell, and didn't keep that symmetry.", "The magnetic order is undecided, since the lowest states are too close to rank with confidence.", "The crystal's O₂ or O₃ groups have unpaired electrons, which r²SCAN spreads into a band. The superoxides of K, Rb and Cs are really insulators (Kováčik et al., 2012, arXiv:1206.1423), and this crystal may well be one too."]}, "run_times": {"this_property": ["HSE06 single point with band energies, 2 runs (20 atoms, 80 k-points, bands at 5 k-points, spin-polarised): 4.2 to 5.0 min each on 16 vCPUs (Intel Xeon)."]}}